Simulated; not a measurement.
{"formula": "Mg3IrBi", "space_group": "Pmma", "property": "optical response and colour of a metal", "method": {"name": "r²SCAN", "program": "dft", "known_error": "In our tests on 21 metals, its reflectance near 633 nm missed the measured one by 4 percentage points in the median, but by 19 to 28 in copper, TiN and AuAl₂, and in an earlier test by 38 in VN."}, "notes": ["The spectrum is that of independent particles, without local fields or spin–orbit coupling. The free electrons' damping isn't calculated, but taken as 0.1 eV. The transitions between bands are smeared by 0.1 eV, and their lifetimes, which would smooth peaks and dips, are left out.", "A reflectance is a flat surface's at normal incidence, and the colour is that of its mirror reflection in daylight. They and ε are means over polarisations. The film is free-standing and has that mean ε, and the sunlight is AM1.5G. The sphere is far smaller than the wavelength, and a value for a range is a mean over photon energy. The dip is the lowest clear local minimum from 390 to 750 nm, and its place is only rough.", "The lowest plasmon is taken as the first energy at which ε₁ rises through zero with an ε₂ under 2, or under 5 if that zero is sharp. The strongest peak of energy loss can lie far higher. Over 8 eV ε₁ often grazes zero, so the plasmon can be many eV wide, and another zero could have counted. Its energy hasn't been tested against measurement."], "values": {"unscreened_plasma_energy_of_free_electrons_eV": 5.18, "least_unscreened_plasma_energy_over_polarisations_eV": 4.01, "polarisation_of_plasmon_and_onset": "along b", "lowest_plasmon_eV": 13.53, "interband_onset_eV": null, "reflectance_percent": {"450 nm": 47, "550 nm": 50, "633 nm": 49, "650 nm": 49}, "permittivity_at_633_nm": {"ε1": 0.81, "ε2": 18}, "dip_in_reflectance": {"wavelength_nm": 470, "reflectance_percent": 46}, "interband_ε2": {"0.5 eV": 32, "0.75 eV": 18, "1 eV": 12, "1.25 eV": 13, "1.5 eV": 15, "2 eV": 18, "3 eV": 15, "5 eV": 6.6}, "colour_CIELAB": {"L*": 76, "a*": 0, "b*": 2, "C*": 2}, "sunlight_absorbed_by_an_opaque_piece_percent": 41, "daylight_through_a_10_nm_film_percent": 28, "width_of_hyperbolic_range_eV": 0.0, "absorption_of_a_small_sphere_in_water_um2_per_um3": {"400 to 700 nm": 17, "700 to 1350 nm": 6.6}, "mean_interband_ε2_from_800_to_2500_nm": 17}, "structure": {"cell": {"a": 8.71, "b": 3.104, "c": 8.022}, "sites": [["Mg", "2e", 0.25, 0, 0.0362], ["Mg", "4i", 0.0305, 0, 0.7316], ["Ir", "2b", 0, 0.5, 0], ["Bi", "2f", 0.25, 0.5, 0.4752]], "relaxed_in": "r²SCAN", "starting_structure": "a calculated one from the Alexandria database"}, "ground_state": {"method": "r²SCAN", "program": "dft", "energy_above_hull_meV_per_atom": 98, "magnetic_order": "none"}, "notes_on_the_results": {"notes": ["The free electrons' plasma energy is 5.18 eV (4.5 along a, 6.6 along b and 4.0 along c). The plasmon is given for light polarised along b, where the crystal conducts best. That polarisation's ε₁ first rises through zero at 2.04 eV, but with an ε₂ of 9.0 that is too damped to count as a plasmon. The lowest zero that is sharp, or has little loss, is the plasmon at 13.53 eV.", "Up to 8 eV, the mean ε₂ of the transitions between bands has a local peak of 18 at 2.0 eV. For light polarised along b, the ε₂ of the transitions between bands is already over 1 at 0.3 eV, the lowest energy that is looked at, so no onset is given. A clear window, in which it stays under 1 just above the plasmon, is looked for only where the plasmon lies under 5 eV.", "At 633 nm, by axis, ε is 2.3 + 16i along a, −0.60 + 8.2i along b and 0.74 + 30i along c. Depending on the polarisation, it reflects 48% along a, 41% along b and 60% along c, a contrast of 19 points.", "Between 0.5 and 5 eV, a small sphere of it in water absorbs with its most prominent peak at 1.79 eV, where its cross-section for each volume is 16 μm² per μm³ and ε is −4.0 + 5.8i for the polarisation that absorbs most. By 5 eV that cross-section has risen further, to 72. The sphere's plasmon needs ε₁ near −3.5 and a small ε₂.", "From 1.02 eV to 3.49 eV, ε₁ is negative for one polarisation and positive for another. But to count as hyperbolic it has to be larger in size than ε₂ in both, and no such range is 0.05 eV wide. Within that stretch it comes nearest at 1.30 eV, where ε is 0.59 + 18i along a, −24 + 7.0i along b and 11 + 20i along c."]}, "run_times": {"this_property": ["r²SCAN single point with independent-particle optics (10 atoms, 288 k-points, 144-point k-mesh for the optics, 136 bands, k·p interpolation between the k-points): 2.1 min on 4 vCPUs (AMD EPYC)."]}}